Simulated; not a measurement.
{"formula": "ScRuZn4", "space_group": "F-43m", "property": "Mössbauer parameters", "of": {"nucleus": "99Ru"}, "method": {"name": "r²SCAN", "program": "dft", "known_error": "In our tests its isomer shifts missed 11 measured ones by 0.06 mm/s on average, of a range of 1.9."}, "notes": ["The parameters are for atoms at rest. Velocities are for the γ ray of 89.4 keV.", "The isomer shift is against Ru metal, from the density at the nucleus by a straight line that is fitted to the measured shifts of 11 sites. Four of those are complex ions, which we calculated in salts of our own choice."], "structure": {"cell": {"a": 7.004}, "sites": [["Sc", "4a", 0, 0, 0], ["Ru", "4c", 0.25, 0.25, 0.25], ["Zn", "16e", 0.624, 0.624, 0.624]], "relaxed_in": "r²SCAN", "starting_structure": "a calculated one from the Alexandria database"}, "values": {"sites": {"Ru": {"isomer_shift_mm_per_s": -0.62, "quadrupole_coupling_mm_per_s": 0}}}, "ground_state": {"method": "r²SCAN", "program": "dft", "energy_above_hull_meV_per_atom": 0, "magnetic_order": "none"}, "notes_on_the_results": {"notes": ["By Löwdin's projections, Ru's d orbitals hold 7.78 electrons. These counts move charge from anions to cations, so they compare only between sites with like neighbours, and to about 0.03 electron."]}, "run_times": {"this_property": ["r²SCAN single point with electric field gradients, 2 runs (6 atoms): 12 s (13×13×13 k-mesh) and 23 s (17×17×17 k-mesh) on 4 vCPUs (AMD EPYC).", "r²SCAN single point (6 atoms, 1,024 k-points): 9 s on 4 vCPUs (AMD EPYC).", "Together these used 2.9 vCPU-minutes."]}}